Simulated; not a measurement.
{"formula": "NaHoS2", "space_group": "R-3m", "property": "dielectric response", "method": {"name": "r²SCAN perturbation theory, at 0 K", "program": "our DFT code", "known_error": "In our tests against measurements, in r²SCAN, electronic permittivities of main-group and closed-shell compounds were typically 4% too high (65 crystals), and static ones under 20 were 4% off (85, mostly measured at room temperature), but no tested crystal had 4f in the core without being an oxide."}, "notes": ["The indices and the reflectance, at normal incidence, hold well below the gap and above the vibrations, and the polarisability is by Clausius and Mossotti's relation. A single permittivity is a mean over directions, and the single index and the reflectance follow from the mean electronic permittivity. The principal indices are listed lowest first, and the birefringence is their spread.", "Tensors have x along a and y in the plane of a and b, and a Born tensor is that of the atom at its site's listed position, with a row for each direction of the field.", "The listed frequencies are harmonic, at Γ and transverse, with each degenerate set given once. Stability away from Γ wasn't calculated.", "The remaining notes are on the crystal's structure and ground state.", "Ho is calculated as trivalent, with its 4f electrons held in the core, so their moment and levels are left out. Its PAW file is pslibrary's, regenerated with an added f projector that was set by agreement with VASP.", "The gap in r²SCAN is usually too narrow, but the 4f levels that are left out, above all Pr's and Tb's, can really lie inside a wide gap, and make the real one narrower still."], "caution": "Some of these results are doubtful; see the notes after them.", "structure": {"cell": {"a": 3.949, "c": 19.832}, "sites": [["Na", "3a", 0, 0, 0], ["Ho", "3b", 0, 0, 0.5], ["S", "6c", 0, 0, 0.2424]], "relaxed_in": "r²SCAN", "starting_structure": "a measured one from the Crystallography Open Database"}, "values": {"static_permittivity": 12.5, "electronic_permittivity": 4.78, "ionic_permittivity": 7.73, "refractive_index": 2.19, "principal_refractive_indices": [2.005, 2.273, 2.273], "birefringence": 0.267, "reflectance_below_the_gap": 0.139, "electronic_polarisability_Å3_per_formula_unit": 11.9, "static_permittivity_tensor": [[14.5, 0, 0], [0, 14.5, 0], [0, 0, 8.47]], "electronic_permittivity_tensor": [[5.16, 0, 0], [0, 5.16, 0], [0, 0, 4.02]], "born_charges_e": [{"site": "Na", "mean": 1.23, "tensor": [[1.05, 0, 0], [0, 1.05, 0], [0, 0, 1.59]]}, {"site": "Ho", "mean": 3.48, "tensor": [[4.21, 0, 0], [0, 4.21, 0], [0, 0, 2.02]]}, {"site": "S", "mean": -2.36, "tensor": [[-2.63, 0, 0], [0, -2.63, 0], [0, 0, -1.81]]}], "infrared_active_frequencies_cm-1": [121, 185, 188, 244], "permittivity_that_each_adds": [0.22, 1.04, 6.02, 0.45], "other_optical_frequencies_cm-1": [221, 283], "highest_polar_longitudinal_frequency_cm-1": 313}, "ground_state": {"method": "r²SCAN", "program": "our DFT code", "energy_above_hull_meV_per_atom": 0, "magnetic_order_without_4f_moments": "none"}, "notes_on_the_results": {"notes": ["The k-mesh may be coarse for the vibrations. It wasn't refined further, since a small error in their forces would change the static permittivity by under 4%.", "Of the 7.73 that the ions add to the mean permittivity, 6.02 comes from the vibration at 188 cm⁻¹ (kinetic energy 70% S, 16% Na and 14% Ho) and 1.04 from that at 185 cm⁻¹ (87% Na and 11% S). The lowest vibration that adds 0.1 or more is at 121 cm⁻¹ (75% Na and 21% Ho), and adds 0.22. The polar vibrations' mean frequency, weighted by what each adds and taken over inverse squares, is 186 cm⁻¹.", "The lowest optical vibration's kinetic energy is 75% Na and 21% Ho, and the highest one's 100% S.", "The structure's symmetry forbids piezoelectricity.", "The remaining notes are on the crystal's structure and ground state.", "Learned potentials relaxed some other structures of this formula and put them higher, and DFT didn't calculate them, so one may still be lower."]}, "run_times": {"this_property": ["Our DFT code, r²SCAN DFPT Γ-point phonons, permittivity and Born charges with their ground state (4 atoms, 108 k-points, 256-point k-mesh for the field's response in a reduced basis, 400-point k-mesh for the sum of the electric susceptibility): 1.7 min on 4 vCPUs (AMD EPYC)."]}}